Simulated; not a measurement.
{"formula": "Yb(SeO3)F", "space_group": "P2_1/c", "property": "magnetic ground state among collinear orders", "method": {"name": "r²SCAN", "program": "dft", "known_error": "On compounds of Ce, Yb and the actinides in our tests, it told rightly whether a magnet has a net moment or is an antiferromagnet in 29 of 41, and gave moments to 30 of 43 that have no magnetic order."}, "notes": ["The moments are spins alone, and a site's is that within a sphere whose radius is about 0.4 of its atom's shortest bond.", "The values with spin–orbit coupling rest on a further run, with no atom moved and the spins started along c. All the others leave it out.", "r²SCAN binds trivalent Yb too weakly, by about 0.6 eV for each Yb atom beyond its usual error, and divalent YbCl₂ by 0.4, in our tests against measurement. It also puts Yb's filled 4f levels too high, which narrows the gap of a compound of divalent Yb or closes it.", "Beside the open 4f shell of trivalent Ce, Eu or Yb, the gap in r²SCAN usually opens at the 4f levels, and was 4 to 8 times too narrow in our tests on five oxides."], "caution": "Some of these results are doubtful; see the notes after them.", "structure": {"cell": {"a": 6.512, "b": 6.893, "c": 7.083, "beta": 98.63}, "sites": [["Yb", "4e", 0.1378, 0.1364, 0.3256], ["Se", "4e", 0.353, 0.6188, 0.2896], ["O", "4e", 0.1776, 0.6941, 0.7792], ["O", "4e", 0.1745, 0.0295, 0.6469], ["O", "4e", 0.4828, 0.1845, 0.3615], ["F", "4e", 0.1632, 0.1205, 0.0243]], "relaxed_in": "r²SCAN", "starting_structure": "a calculated one from the Materials Project"}, "values": {"magnetic_order": "ferromagnetic", "kind_of_order_is_decided_in_this_method": false, "net_moment_μB_per_formula_unit": 1.0, "magnetisation_T": 0.15, "site_moments_μB": {"Yb": 0.94}, "with_spin_orbit": {"sizes_of_spin_moments_μB": {"Yb": 0.87}, "net_spin_moment_μB_per_formula_unit": 0.92}, "without_it_on_the_same_k_points": {"sizes_of_spin_moments_μB": {"Yb": 0.94}, "net_spin_moment_μB_per_formula_unit": 1.0}, "list_of_orders": [{"order": "spins opposed in none of the Yb–Yb pairs at 3.77 Å, half at 3.87 Å and all at 5.33 Å", "energy_meV_per_magnetic_atom": 0.0}, {"order": "parallel spins", "energy_meV_per_magnetic_atom": 0}, {"order": "spins opposed in all of the Yb–Yb pairs at 3.77 Å, half at 3.87 Å and none at 5.33 Å", "energy_meV_per_magnetic_atom": 0.0}, {"order": "spins opposed in none of the Yb–Yb pairs at 3.77 Å, none at 3.87 Å and all at 5.33 Å", "energy_meV_per_magnetic_atom": 0.1}]}, "ground_state": {"method": "r²SCAN", "program": "dft", "energy_above_hull_meV_per_atom": 0}, "notes_on_the_results": {"notes": ["By their coarse meshes of k-points, the list's energies can be several meV off.", "The lowest orders that were compared lie within 1 meV per magnetic atom of each other, so in this method the crystal would order only below about 10 K, if at all, unless other pairs of spins couple more strongly.", "The magnetic order is undecided, since the lowest states are too close to rank with confidence. One of them has opposed spins and no net moment, and the values are for another.", "This is the lowest state found from 14 collinear starts. The list's distances and energies, per Yb, are from rougher runs with fewer k-points, on the structure relaxed from parallel spins. The gap depends on the order: in r²SCAN and on the same k-points, another state, with opposed spins and no net moment, has a gap that is 0.09 eV wider. The list leaves out further states, from +0.1 up."]}}